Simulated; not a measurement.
{"formula": "TaN", "space_group": "Fm-3m", "property": "core-level binding energy in X-ray photoemission", "of": {"line": "Ta 4f7/2"}, "method": {"name": "HSE06 without the valence electrons' spin–orbit coupling, with a core electron lifted to the Fermi level on one atom in a supercell of 32 atoms, and the valence electrons relaxed (ΔSCF)", "program": "dft", "known_error": "In our tests without moments, this calculation in HSE06 put 15 measured lines of elements past Ti too low by 0.4 to 2.8 eV, so only differences between one element's crystals should be set against measurements."}, "notes": ["By the DFT code's own estimate, its PAW data for the atom with the hole could move these energies by up to 0.25 eV.", "The energies are the calculation's own, with no measured line to set their scale. In the supercell, the DFT code's search for a lower state of the electrons was off. Satellites, vibrations and surfaces are left out."], "values": {"binding_energy_from_the_fermi_level_eV": 23.93, "counted_from": "the Fermi level"}, "structure": {"cell": {"a": 4.396}, "sites": [["Ta", "4a", 0, 0, 0], ["N", "4b", 0.5, 0.5, 0.5]], "relaxed_in": "r²SCAN", "starting_structure": "a calculated one from the Materials Project"}, "ground_state": {"method": "r²SCAN", "program": "dft", "energy_above_hull_meV_per_atom": 397, "magnetic_order": "none"}, "notes_on_the_results": {"notes": ["The same calculation in plain r²SCAN gives 24.53 eV. Part of that difference is the core's own, and alike in all of the element's crystals.", "The remaining notes are on the crystal's structure and ground state.", "The crystal lies 397 meV per atom above another structure of this formula, a measured one (COD 2106407) in space group P-62m."]}, "run_times": {"this_property": ["HSE06 single point (2 atoms, 1,024 k-points): 10 s on 16 vCPUs (AMD EPYC).", "HSE06 ΔSCF core-level binding energy from a ground state and a spin-polarised core-hole run (32 atoms, 4×4×4 k-mesh): 3.0 min on 16 vCPUs (AMD EPYC).", "r²SCAN single point (2 atoms, 1,024 k-points): 9 s on 4 vCPUs (Intel Xeon).", "r²SCAN ΔSCF core-level binding energy from a ground state and a spin-polarised core-hole run (32 atoms, 4×4×4 k-mesh): 14 s on 16 vCPUs (AMD EPYC).", "Together these used 54 vCPU-minutes."]}}